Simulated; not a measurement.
{"formula": "NbFeOsAl", "space_group": "F-43m", "property": "relaxed structure and formation energy", "method": {"name": "r²SCAN", "program": "dft", "known_error": "On alloys and other crystals with few anions or none in our tests, it missed measured formation enthalpies by 0.05 eV per atom and volumes by 1.5% on average. Its competing phases and elements may have used any of our builds. Put on one zero, their energies agreed within 0.13 meV per atom in nine of ten, but about one magnetic run in fifty ended in another state."}, "notes": ["A learned potential took the relaxation's first steps, and DFT finished it. No distortion of lower symmetry was looked for, except any that an order of spins or orbitals brings, so the crystal may be unstable against one.", "The values with spin–orbit coupling rest on a further run, with no atom moved. All the others leave it out.", "The hull is built from a list of measured and predicted phases of these elements, in the same method. Most of those were relaxed by a learned potential and then loosely by DFT, which in a few left the potential's cell as it was.", "In our tests the cohesive energies of 22 transition metals missed by 0.4 eV per atom on average, and a compound carries its elements' errors in proportion.", "Our list of phases has no other structure of this formula, so none was compared.", "r²SCAN puts the magnetic metals Cr, Fe and Co too low in energy beside many of their compounds, so one that has been made can seem unstable, most of all where that element is among its competing phases. In our tests, the formation energies of CoSb, Co₂P, Zr₂Co, HfCo₂, FeGe, FeSi and Cr₃Si lay about 0.1 to 0.2 eV per atom above measured ones, but those of Pt's alloys with Cr or Fe (CrPt₃, FePt, FePt₃ and Fe₃Pt) lay about as far below.", "In an intermetallic compound, boride, carbide or silicide of a transition metal, the gap in r²SCAN can be too wide as well as too narrow."], "caution": "Some of these results are doubtful; see the notes after them.", "structure": {"cell": {"a": 6.063}, "sites": [["Nb", "4a", 0, 0, 0], ["Fe", "4c", 0.25, 0.25, 0.25], ["Os", "4d", 0.75, 0.75, 0.75], ["Al", "4b", 0.5, 0.5, 0.5]], "relaxed_in": "r²SCAN", "before_relaxation": {"source": "a calculated one from the Open Quantum Materials Database", "space_group": "F-43m", "cell": {"a": 6.097}, "sites": [["Nb", "4a", 0, 0, 0], ["Fe", "4c", 0.25, 0.25, 0.25], ["Os", "4d", 0.75, 0.75, 0.75], ["Al", "4b", 0.5, 0.5, 0.5]]}}, "values": {"formation_energy_eV_per_atom": -0.384, "energy_above_hull_meV_per_atom": 14, "cohesive_energy_eV_per_atom": 6.09, "band_gap_eV": 0.12, "gap_is_direct": false, "least_direct_gap_eV": 0.33, "density_g_per_cm3": 10.9, "volume_Å3_per_atom": 13.93, "magnetic_order": "none", "formation_energy_with_spin_orbit_eV_per_atom": -0.376, "band_gap_with_spin_orbit_eV": 0.12, "least_direct_gap_with_spin_orbit_eV": 0.3, "dimensions_of_bonding": 3, "is_polar": false, "nearest_neighbours_Å": {"Fe–Al": 2.63, "Nb–Fe": 2.63, "Nb–Os": 2.63}, "neighbours": {"Nb": "4 Fe at 2.63 Å, 4 Os at 2.63 Å and 6 Al at 3.03 Å", "Fe": "4 Nb at 2.63 Å, 4 Al at 2.63 Å and 6 Os at 3.03 Å", "Os": "4 Nb at 2.63 Å, 4 Al at 2.63 Å and 6 Fe at 3.03 Å", "Al": "4 Fe at 2.63 Å, 4 Os at 2.63 Å and 6 Nb at 3.03 Å"}, "lowest_mixture_of_other_formulas": [{"formula": "Os2NbAl", "space_group": "Fm-3m", "share_of_atoms": 0.5, "formation_energy_eV_per_atom": -0.557, "structure_is_from": "the Materials Project"}, {"formula": "Nb2Fe3Al", "space_group": "P6_3/mmc", "share_of_atoms": 0.25, "formation_energy_eV_per_atom": -0.202, "structure_is_from": "Alexandria"}, {"formula": "Fe5Al", "space_group": "C2/m", "share_of_atoms": 0.125, "formation_energy_eV_per_atom": -0.138, "structure_is_by_analogy": true}, {"formula": "Nb2FeAl3", "space_group": "P6_3/mmc", "share_of_atoms": 0.125, "formation_energy_eV_per_atom": -0.408, "structure_is_from": "Alexandria"}], "energy_above_that_mixture_meV_per_atom": 14}, "notes_on_the_results": {"notes": ["With a gap as narrow as this crystal's, r²SCAN can put the wrong valley lowest, as it does in Ge.", "The formation energy is relative to bcc Nb, ferromagnetic bcc Fe, hcp Os and fcc Al.", "No lower state came from starting with parallel or opposed spins.", "The band gap is indirect, from Γ to X. The least direct gap lies at X.", "Spin–orbit coupling changes the gap by at most a third, and on average narrows the direct gaps by under a third of the least one, so the bands are taken not to be inverted by it."]}, "run_times": {"relaxation_and_ground_state": ["The learned potential PET-OMat, first guess at the structure, which DFT may not use (4 atoms): 13 s on 4 vCPUs (AMD EPYC).", "r²SCAN single point, 12 runs: from 4 s (4 atoms, 6×6×6 k-mesh, light settings) to 27 s (16 atoms, 64 k-points, spin-polarised, light settings) on 4 vCPUs (Intel Xeon), summing to 2.1 min.", "r²SCAN relaxation, 3 runs (4 atoms): from 12 s (7×7×7 k-mesh, 5 steps) to 20 s (9×9×9 k-mesh, spin-polarised, 7 steps) on 4 vCPUs (Intel Xeon), summing to 48 s.", "r²SCAN relaxation, 2 runs (8 atoms, 294 k-points, spin-polarised, 10 steps): 24 to 26 s each on 16 vCPUs (Intel Xeon).", "r²SCAN single point, 2 runs (spin-polarised, light settings): 11 s (4 atoms, 8×8×8 k-mesh) and 51 s (8 atoms, 256 k-points) on 4 vCPUs (Intel Xeon).", "r²SCAN single point with band energies, 2 runs (4 atoms, 7×7×7 k-mesh): 8 s (bands at 6 k-points) and 10 s (bands at 84 k-points) on 4 vCPUs (Intel Xeon).", "r²SCAN+SOC single point with band energies, 2 runs (4 atoms, 6×6×6 k-mesh): 13 s (bands at 8 k-points) and 13 s (with a search for the band edges over many further k-points) on 4 vCPUs (Intel Xeon).", "Together these used 33 vCPU-minutes."]}}